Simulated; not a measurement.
{"material": "amorphous SiO₂/largely crystalline HfO₂ with an oxide layer of 75% Lu and 25% Gd", "family": "dipole layers between amorphous silica and largely crystalline hafnia", "design": {"dopant": "Lu", "codopant": "Gd", "share": 25}, "added_cations_1e14_per_cm2": {"Gd": 1.81, "Lu": 5.44}, "method": "Learned potentials made this structure. NEP89 quenched the two films, and PET-MAD relaxed them, and then, with every mass set to 25 u, melted the middle of the stack at 5000 K, held it at 3200 K for 4.5 ps, cooled it to 1400 K in 9 ps and then to 100 K, and relaxed it. r²SCAN in VASP at 420 eV (PAW, Γ point, dipole correction) then relaxed it for up to 12 steps, towards 0.12 eV/Å. Atoms tagged 0 stayed where the potentials put them, and those tagged 2 moved as one body. A threshold shift is the vacuum step of a blank, which is the same stack with a layer of HfO₂, less this stack's. The learned potential is poor for open 4f shells, so it melted Y in place of Gd, and only the DFT relaxation tells the two apart. There Gd is trivalent, with its 4f electrons held in the core, so their levels are left out of the gap. Our DFT code has no PAW file of Eu, Gd or Yb with 4f in the core, so VASP calculated these cells. The undoped ones are our DFT code's.", "check_against_measurements": "This method missed its check: for six elements, differences between mean shifts were 0.32 V off, where 0.25 was allowed and predicting no change gives 0.44. That supports a large change's direction, and not its size. The other quantities are unchecked. Measured with Gd alone, in other stacks: about −0.35 V from a cap of unknown dose, though +0.11 V without the gate's silicon overlayer (Caraveo-Frescas et al., Applied Physics Letters, 2012). No measured shift was compared for Lu.", "limits": "There is no silicon channel, gate metal or fixed charge, and the layer was put at the interface by hand. The potentials have no explicit long-range electrostatics. PET-MAD's energies favour large dipoles more than r²SCAN's do, so it probably exaggerates differences between layers. The slab's free faces can set its gap. The melt's height is fixed by an assumed volume for each oxide, which the added thickness mostly repeats.", "note": "This is one small glass. Its step scatters from glass to glass by 0.6 to 1.2 V, depending on the layer, so only the mean of many is a prediction. A state's shares are of its weight inside VASP's PAW spheres, and another division would give other shares.", "zero_of_the_shifts": "The blank only adds HfO₂ to HfO₂, which should shift nothing, yet its vacuum step lies 0.26 ± 0.05 V from that of the stack with no layer, for an unknown cause. So the zero of these shifts is unsure by about that much, and those from the blank were mostly more negative than the measured ones.", "threshold_shift_of_all_cells_V": {"mean": -0.373, "standard_error": 0.072, "cells": 128, "mean_from_the_stack_with_no_layer": -0.108}, "r2SCAN": {"vacuum_step_hafnia_less_silica_eV": -1.2, "slab_gap_eV": 4.347, "highest_filled_state_shares": {"Si": 0.0, "O": 0.9, "Hf": 0.07, "Lu": 0.03, "Gd": 0.0}, "lowest_empty_state_shares": {"Si": 0.0, "O": 0.13, "Hf": 0.87, "Lu": 0.0, "Gd": 0.0}, "threshold_shift_V": -0.427, "largest_force_left_eV_per_angstrom": 0.142, "dopants": {"Gd": {"effective_coordination_number": 5.17, "oxygen_bond_angstrom": 2.318, "share_of_its_oxygens_on_Si": 0.69, "share_of_its_oxygens_on_Hf": 0.31}, "Lu": {"effective_coordination_number": 5.36, "oxygen_bond_angstrom": 2.218, "share_of_its_oxygens_on_Si": 0.36, "share_of_its_oxygens_on_Hf": 0.6}}, "Si_O_Si_bridges": 40, "oxygens_on_one_Si": 16, "O_O_bonds": 0}, "structure_from_the_learned_potentials": {"cell_angstrom": [10.5, 10.5, 29.0], "elements": "Si Si O O Si O O Si O Si Si Si O O O O Si Si O O O O Si O O O O O Si O Si O O O O O Si O Si O Si O O O O O O O O O Si O Si Si Si Si O Si O O O O O Si Si O O O O O O Si O O O O O O Hf O O O O O Hf O O Hf O Hf O O Hf O O O Hf Hf O Hf Hf O O Hf O O O O Hf Hf O Hf Hf Hf O O O O Hf O O O O O O O Hf O Hf Hf O O Hf O O O O Hf Hf Hf O Hf O O O Lu Lu O Gd O Gd Lu O O O O O O Lu Lu O Lu O O", "tags": "10011110111001011101001010100101101010011100011111101000111000010011101011221221211222222111112112122221121222212121111222111111212221212121112211111111111111111111", "positions_angstrom": [[7.869, 3.057, 16.469], [10.06, 7.42, 6.255], [2.42, 7.739, 7.393], [3.654, 7.767, 9.577], [9.736, 1.15, 15.245], [0.604, 3.546, 9.311], [6.959, 4.407, 10.938], [6.4, 3.985, 6.801], [5.709, 9.058, 9.88], [5.05, 2.426, 13.42], [3.253, 2.564, 10.923], [7.18, 6.887, 5.948], [9.618, 8.591, 7.307], [4.25, 2.374, 14.788], [2.889, 2.609, 8.317], [0.811, 9.714, 9.925], [0.511, 3.255, 10.889], [7.273, 5.193, 9.521], [6.654, 5.325, 5.859], [10.114, 1.975, 11.157], [2.307, 5.9, 5.598], [6.117, 7.909, 5.218], [7.034, 4.546, 12.595], [0.992, 3.598, 6.791], [4.04, 3.749, 10.029], [8.722, 7.001, 5.389], [0.214, 7.311, 10.628], [6.251, 1.048, 8.365], [8.091, 9.01, 7.671], [7.124, 5.969, 13.416], [3.432, 8.661, 8.243], [2.588, 1.184, 10.314], [6.243, 1.266, 13.421], [0.709, 1.144, 8.239], [6.756, 0.421, 11.148], [4.889, 4.062, 7.371], [9.817, 6.082, 11.143], [2.571, 5.163, 8.072], [4.986, 8.916, 5.843], [2.932, 7.096, 17.383], [1.721, 0.315, 9.239], [9.62, 9.438, 11.939], [0.806, 8.001, 5.351], [0.138, 6.085, 7.016], [6.625, 2.439, 6.22], [5.685, 3.88, 13.186], [4.246, 2.067, 12.068], [9.53, 6.4, 12.721], [8.698, 5.898, 9.945], [10.424, 4.613, 11.54], [5.164, 7.523, 10.183], [2.778, 10.134, 8.236], [0.453, 8.831, 11.213], [1.266, 2.675, 8.126], [3.678, 4.028, 8.437], [6.469, 0.862, 6.74], [6.944, 9.366, 13.431], [5.958, 10.356, 12.586], [1.964, 3.258, 11.608], [7.447, 4.266, 8.0], [7.717, 10.283, 6.684], [4.834, 8.659, 7.449], [3.55, 8.438, 5.156], [6.61, 10.368, 9.588], [1.484, 5.181, 6.846], [7.299, 7.582, 7.434], [3.282, 4.488, 18.043], [8.008, 9.668, 9.143], [5.189, 6.446, 19.179], [5.354, 0.035, 5.815], [4.492, 9.812, 12.551], [2.321, 7.546, 5.778], [8.477, 7.807, 15.513], [5.537, 0.136, 16.573], [3.562, 4.405, 23.793], [6.007, 7.899, 23.84], [2.298, 4.2, 15.707], [6.327, 6.147, 22.028], [7.444, 0.899, 22.308], [4.6, 5.554, 15.623], [3.606, 6.144, 21.832], [2.664, 9.994, 17.925], [7.653, 9.722, 18.015], [8.86, 9.647, 21.831], [7.444, 4.398, 22.314], [8.814, 7.899, 23.789], [3.56, 0.9, 23.783], [2.195, 7.896, 22.31], [6.002, 0.894, 23.833], [0.992, 0.552, 18.269], [5.19, 9.252, 18.842], [1.695, 8.818, 12.227], [8.861, 9.79, 19.646], [10.346, 9.205, 18.423], [8.808, 0.901, 23.785], [0.173, 0.93, 16.503], [2.64, 6.23, 15.338], [10.108, 6.147, 23.417], [8.168, 6.465, 17.973], [2.195, 4.398, 22.314], [4.86, 9.645, 23.412], [6.326, 2.649, 22.026], [1.08, 9.648, 22.03], [6.001, 0.875, 18.393], [1.767, 2.422, 18.162], [6.006, 4.394, 23.844], [4.652, 1.032, 19.856], [8.854, 2.652, 21.832], [4.857, 6.146, 23.42], [2.192, 0.899, 22.313], [3.605, 2.655, 21.834], [9.123, 5.801, 19.652], [7.447, 7.897, 22.314], [3.307, 2.709, 19.44], [1.076, 6.146, 22.023], [9.969, 1.039, 19.557], [6.046, 7.905, 16.591], [2.535, 6.29, 13.399], [8.671, 2.64, 19.74], [8.812, 4.405, 23.79], [3.608, 9.645, 21.828], [1.075, 2.648, 22.023], [2.178, 0.851, 20.146], [7.928, 7.91, 20.125], [2.464, 4.44, 20.246], [9.94, 3.965, 19.047], [3.389, 8.034, 12.825], [7.466, 0.86, 20.12], [10.107, 9.646, 23.419], [3.243, 6.205, 19.26], [0.757, 7.895, 23.84], [0.751, 0.899, 23.842], [4.857, 2.647, 23.419], [7.708, 4.402, 20.212], [0.755, 4.395, 23.84], [8.179, 1.605, 15.723], [3.564, 7.898, 23.782], [3.498, 9.773, 19.795], [10.106, 2.648, 23.417], [6.527, 7.711, 18.568], [4.781, 2.5, 17.928], [4.244, 3.692, 16.299], [6.331, 9.646, 22.02], [8.854, 6.149, 21.831], [4.911, 7.223, 11.725], [10.041, 4.428, 14.036], [1.011, 4.391, 17.501], [9.244, 10.285, 14.5], [8.811, 1.181, 12.513], [8.296, 3.613, 13.071], [6.742, 6.031, 15.558], [4.067, 8.919, 16.678], [7.611, 2.423, 17.991], [3.426, 8.219, 14.84], [0.326, 6.256, 18.664], [2.583, 7.96, 20.155], [0.566, 6.112, 15.765], [6.06, 6.331, 9.454], [10.031, 7.461, 17.044], [8.695, 8.172, 13.439], [9.131, 4.039, 16.09], [7.299, 9.749, 15.786], [6.51, 3.84, 16.099], [10.228, 2.189, 14.113]]}, "structure_after_r2SCAN": {"cell_angstrom": [10.5, 10.5, 29.0], "elements": "Si Si O O Si O O Si O Si Si Si O O O O Si Si O O O O Si O O O O O Si O Si O O O O O Si O Si O Si O O O O O O O O O Si O Si Si Si Si O Si O O O O O Si Si O O O O O O Si O O O O O O Hf O O O O O Hf O O Hf O Hf O O Hf O O O Hf Hf O Hf Hf O O Hf O O O O Hf Hf O Hf Hf Hf O O O O Hf O O O O O O O Hf O Hf Hf O O Hf O O O O Hf Hf Hf O Hf O O O Lu Lu O Gd O Gd Lu O O O O O O Lu Lu O Lu O O", "tags": "10011110111001011101001010100101101010011100011111101000111000010011101011221221211222222111112112122221121222212121111222111111212221212121112211111111111111111111", "positions_angstrom": [[7.624, 3.188, 16.25], [10.06, 7.42, 6.255], [2.42, 7.739, 7.393], [3.635, 7.791, 9.593], [9.556, 1.273, 15.076], [0.608, 3.572, 9.292], [6.871, 4.389, 10.853], [6.4, 3.985, 6.801], [5.718, 9.046, 9.877], [4.932, 2.478, 13.364], [3.212, 2.568, 10.876], [7.18, 6.887, 5.948], [9.618, 8.591, 7.307], [4.012, 2.509, 14.652], [2.889, 2.609, 8.317], [0.739, 9.692, 9.844], [0.49, 3.273, 10.868], [7.238, 5.203, 9.48], [6.654, 5.325, 5.859], [10.096, 1.984, 11.08], [2.307, 5.9, 5.598], [6.117, 7.909, 5.218], [6.928, 4.584, 12.5], [0.992, 3.598, 6.791], [4.025, 3.765, 10.019], [8.722, 7.001, 5.389], [0.198, 7.294, 10.567], [6.251, 1.048, 8.365], [8.091, 9.01, 7.671], [7.034, 6.038, 13.268], [3.432, 8.661, 8.243], [2.528, 1.181, 10.302], [6.08, 1.267, 13.433], [0.709, 1.144, 8.239], [6.666, 0.487, 11.107], [4.889, 4.062, 7.371], [9.786, 6.09, 11.105], [2.571, 5.163, 8.072], [4.986, 8.916, 5.843], [2.744, 7.309, 17.22], [1.69, 0.292, 9.228], [9.47, 9.389, 11.812], [0.806, 8.001, 5.351], [0.138, 6.085, 7.016], [6.625, 2.439, 6.22], [5.584, 3.922, 13.104], [4.232, 2.057, 11.978], [9.465, 6.441, 12.667], [8.651, 5.909, 9.926], [10.374, 4.62, 11.514], [5.15, 7.521, 10.181], [2.778, 10.134, 8.236], [0.348, 8.833, 11.138], [1.266, 2.675, 8.126], [3.678, 4.028, 8.437], [6.469, 0.862, 6.74], [6.755, 9.376, 13.322], [5.799, 10.409, 12.5], [1.943, 3.279, 11.578], [7.447, 4.266, 8.0], [7.717, 10.283, 6.684], [4.834, 8.659, 7.449], [3.55, 8.438, 5.156], [6.587, 10.37, 9.571], [1.484, 5.181, 6.846], [7.299, 7.582, 7.434], [3.086, 4.702, 17.876], [7.996, 9.675, 9.141], [4.973, 6.694, 18.997], [5.354, 0.035, 5.815], [4.337, 9.866, 12.358], [2.321, 7.546, 5.778], [8.287, 7.999, 15.359], [5.306, 0.311, 16.354], [3.258, 4.618, 23.536], [5.703, 8.113, 23.584], [2.043, 4.377, 15.58], [6.022, 6.361, 21.771], [7.139, 1.113, 22.051], [4.375, 5.702, 15.469], [3.302, 6.358, 21.575], [2.415, 10.204, 17.7], [7.394, 9.908, 17.793], [8.556, 9.86, 21.574], [7.14, 4.612, 22.057], [8.51, 8.113, 23.532], [3.256, 1.114, 23.526], [1.891, 8.11, 22.053], [5.698, 1.108, 23.576], [0.746, 0.756, 18.107], [4.93, 9.463, 18.61], [1.576, 8.897, 12.162], [8.59, 10.006, 19.414], [10.093, 9.414, 18.241], [8.504, 1.115, 23.528], [-0.032, 1.048, 16.339], [2.428, 6.403, 15.195], [9.804, 6.361, 23.16], [7.877, 6.655, 17.726], [1.891, 4.612, 22.058], [4.556, 9.859, 23.155], [6.021, 2.863, 21.769], [0.776, 9.862, 21.773], [5.731, 1.058, 18.178], [1.509, 2.638, 17.986], [5.702, 4.608, 23.587], [4.374, 1.221, 19.638], [8.55, 2.866, 21.575], [4.553, 6.359, 23.163], [1.888, 1.113, 22.056], [3.301, 2.869, 21.577], [8.797, 6.0, 19.416], [7.143, 8.11, 22.057], [3.057, 2.918, 19.237], [0.772, 6.36, 21.766], [9.686, 1.252, 19.335], [5.799, 8.116, 16.358], [2.4, 6.378, 13.255], [8.395, 2.844, 19.5], [8.508, 4.618, 23.533], [3.304, 9.858, 21.571], [0.771, 2.861, 21.766], [1.906, 1.039, 19.929], [7.652, 8.115, 19.882], [2.14, 4.651, 19.995], [9.627, 4.171, 18.778], [3.27, 8.085, 12.681], [7.184, 1.065, 19.886], [9.803, 9.86, 23.162], [3.04, 6.423, 19.084], [0.453, 8.109, 23.583], [0.447, 1.113, 23.585], [4.553, 2.861, 23.162], [7.413, 4.593, 19.974], [0.451, 4.609, 23.583], [7.994, 1.738, 15.532], [3.26, 8.112, 23.525], [3.241, 9.976, 19.554], [9.802, 2.862, 23.16], [6.283, 7.948, 18.317], [4.519, 2.68, 17.736], [3.982, 3.856, 16.124], [6.027, 9.86, 21.763], [8.55, 6.363, 21.575], [4.892, 7.231, 11.723], [9.896, 4.512, 13.952], [0.815, 4.626, 17.416], [9.063, 10.419, 14.317], [8.674, 1.24, 12.366], [8.189, 3.66, 12.965], [6.556, 6.166, 15.425], [3.834, 9.124, 16.477], [7.349, 2.574, 17.769], [3.246, 8.352, 14.667], [0.013, 6.473, 18.498], [2.325, 8.171, 19.926], [0.377, 6.324, 15.66], [6.032, 6.346, 9.414], [9.797, 7.662, 16.88], [8.503, 8.188, 13.294], [8.86, 4.202, 15.888], [7.062, 9.917, 15.57], [6.25, 3.947, 15.891], [10.104, 2.323, 13.989]]}, "run_times": ["melt and quench of 2 cells with the learned potential PET-MAD, 64 runs (164 atoms): 4,223 to 5,994 s each on 4 vCPUs (AMD EPYC).", "r²SCAN relaxation in VASP, 128 runs (164 atoms): 2,207 to 19,687 s each on 16 vCPUs (AMD EPYC, Intel Xeon).", "HSE06 single point in VASP, 4 runs (164 atoms): 1,446 to 2,193 s each on 16 vCPUs (AMD EPYC)."]}